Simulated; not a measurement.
{"formula": "CoF2", "space_group": "P4_2/mnm", "property": "orbital make-up of the electronic states", "method": {"name": "r²SCAN+U (U = 2.3 eV on Co), with Löwdin's projections of the states", "program": "our DFT code", "known_error": "In our tests on eleven compounds of Cr to Ni, VASP's U, which acts on other orbitals than our DFT code's, gave the d states 1 to 9 points more of the valence edge, in one made the lowest empty state another band's, and moved the d states' centre up by up to 0.4 eV and the anion's p down by up to 0.6 in the five where those were compared, while another choice of orbitals often changes a share by 10 to 60% of itself."}, "notes": ["Our DFT code projects the states on free atoms' orbitals, made orthogonal by Löwdin's method, and our own script averages over energy, so counts and shares are approximate.", "A shell's centre is the mean energy of the middle 80% of its filled states, over all its element's atoms, and its marks are the means around their 10% and 90% points. Its count includes its share of the bonds, so a formally empty shell has one too.", "What a shell has below the lowest energy that is counted, as in the 2s bands of N, O and F, is left out, so its count can be short.", "Energies are from the valence-band top, and states are counted down to −12 eV. A shell may have gaps between its marks, so its centre is a mean and needn't be a level. Weight in a distant band can pull a mark far out, and the centre too.", "The U lowers the filled states of the shell that it acts on and raises the empty ones, so these figures depend on its size.", "The shares of the highest filled and the lowest empty state are means over any states that are degenerate with them. Those within 0.3 eV can differ, since a flatter band nearby can outweigh that state.", "The rest of the states lies in shells that aren't named, such as most elements' outer s, or in no orbital, as between the atoms. Most metals' empty p shells aren't projected on, so their neighbours' counts and shares take in part of that weight.", "The remaining notes are on the crystal's structure and ground state.", "In our tests on five chlorides and bromides, the gap in r²SCAN with a U was up to 1.5 eV too narrow. We have tested no fluoride, whose gap may be several eV too narrow.", "r²SCAN+U can choose the wrong magnetic order, or give one to a crystal that really has none."], "caution": "The crystal's structure or ground state is in some doubt; see the notes after the results.", "values": {"filled_shells": {"Co 3d": {"electrons_per_atom": 7.1, "centre_eV": -2.16, "lower_mark_eV": -5.5, "upper_mark_eV": -0.1}, "F 2p": {"electrons_per_atom": 5.7, "centre_eV": -4.25, "lower_mark_eV": -6.0, "upper_mark_eV": -2.0}}, "shares_within_0.3_eV_of_the_valence_band_top_percent": {"Co 3d": 86, "F 2p": 13, "the rest": 1}, "shares_within_0.3_eV_of_the_conduction_band_bottom_percent": {"Co 3d": 97, "F 2p": 3}, "shares_of_the_highest_filled_state_percent": {"Co 3d": 78, "F 2p": 22}, "shares_of_the_lowest_empty_state_percent": {"Co 3d": 98, "F 2p": 1, "the rest": 1}}, "structure": {"cell": {"a": 4.69, "c": 3.189}, "sites": [["Co", "2a", 0, 0, 0], ["F", "4f", 0.3043, 0.3043, 0]], "relaxed_in": "r²SCAN+U (U = 2.3 eV on Co)", "starting_structure": "a calculated one from the Open Quantum Materials Database"}, "ground_state": {"method": "r²SCAN+U", "program": "our DFT code", "energy_above_hull_meV_per_atom": 0, "magnetic_order": "antiferromagnetic"}, "notes_on_the_results": {"notes": ["The remaining notes are on the crystal's structure and ground state.", "The crystal's relaxation began in space group Pnnm with 6 atoms in the primitive cell, and ended within 0.03 Å of the higher symmetry of space group P4_2/mnm.", "The electrons with a U may settle in several states, and this is the lowest that a search found in this cell."]}, "run_times": {"this_property": ["Our DFT code, r²SCAN+U single point with density of states (6 atoms, 288 k-points, 2,448-point k-mesh for the density of states, spin-polarised): 19 s on 16 vCPUs (AMD EPYC)."]}}